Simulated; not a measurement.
{"formula": "Cu3Au5", "space_group": "Cmmm", "property": "plasma frequency and Fermi velocity", "method": {"name": "r²SCAN", "program": "The DFT code and BoltzTraP2 26.3.1", "known_error": "In our tests on 28 metals, its plasma frequencies missed the measured ones by 13% in the median and were mostly too high, most of all in the magnets Fe and FeSn, at 1.7 and 2.6 times the measured."}, "notes": ["BoltzTraP2 interpolated the bands from 5219 irreducible k-points. The sums over the Fermi surface are at 300 K, without spin–orbit coupling. The plasma frequency is Drude's, unscreened. All electrons are taken to have one mean free path λ, which isn't calculated. Correlations that make electrons heavier are left out."], "caution": "The crystal's structure or ground state is in some doubt; see the notes after the results.", "values": {"plasma_frequency_eV": 7.27, "rms_fermi_velocity_1e5_m_per_s": 10.5, "resistivity_times_mean_free_path_1e-16_ohm_m2": 10.4, "lowest_plasma_frequency_eV": 7.22, "highest_plasma_frequency_eV": 7.35, "resistivity_times_mean_free_path_along_best_axis_1e-16_ohm_m2": 9.99, "resistivity_times_mean_free_path_along_worst_axis_1e-16_ohm_m2": 10.7}, "structure": {"cell": {"a": 7.566, "b": 8.133, "c": 3.997}, "sites": [["Cu", "2a", 0, 0, 0], ["Cu", "4j", 0, 0.2583, 0.5], ["Au", "2b", 0.5, 0, 0], ["Au", "4e", 0.25, 0.25, 0], ["Au", "4h", 0.2252, 0, 0.5]], "relaxed_in": "r²SCAN", "starting_structure": "a calculated one from the Alexandria database"}, "ground_state": {"method": "r²SCAN", "program": "dft", "energy_above_hull_meV_per_atom": 15, "magnetic_order": "none"}, "notes_on_the_results": {"notes": ["The plasma frequency is 7.35 eV along b, 7.23 along a and 7.22 along c, with a root mean square of 7.27. On their own k-mesh, these sums have 0.28 states per eV and atom at the Fermi level.", "The resistivity times λ is 9.99 × 10⁻¹⁶ Ω m² along b, 10.5 along c and 10.7 along a, with a harmonic mean of 10.4.", "The remaining notes are on the crystal's structure and ground state.", "Another structure of this formula, one from Alexandria in space group P4/mmm, lies 14 meV per atom below the crystal."]}, "run_times": {"this_property": ["r²SCAN single point with band energies (8 atoms, 360 k-points, bands at 112 k-points): 25 s on 4 vCPUs (Intel Xeon).", "r²SCAN single point with band energies, 13 runs (8 atoms, 360 k-points): from 10 s (bands at 690 k-points) to 56 s (bands at 1,043 k-points) on 16 vCPUs, summing to 5.0 min.", "BoltzTraP2, band interpolation and Boltzmann transport, 4 runs (8 atoms, 6 bands): from 10 s (690 irreducible k-points) to 28 s (1,863 irreducible k-points) on 4 vCPUs (AMD EPYC), summing to 64 s.", "BoltzTraP2, band interpolation and Boltzmann transport (8 atoms, 6 bands, 5,219 irreducible k-points): 2.4 min on 32 vCPUs (AMD EPYC).", "Together these used 2.7 vCPU-hours."]}}